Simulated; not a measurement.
{"formula": "C6H5NO7PbS", "space_group": "P-1", "property": "orbital make-up of the electronic states", "method": {"name": "r²SCAN+rVV10, with Löwdin's projections of the states", "program": "our DFT code", "known_error": "In our tests on 61 crystals, our DFT code and VASP agreed within 0.05 eV on a centre and 1 point on a share nine times in ten, but another choice of orbitals often changes a share by 10 to 60% of itself, and typically moves a centre by 0.1 eV, or by 0.3 for an early metal's d and 0.7 for a metal's p."}, "notes": ["Our DFT code projects the states on free atoms' orbitals, made orthogonal by Löwdin's method, and our own script averages over energy, so counts and shares are approximate.", "A shell's centre is the mean energy of the middle 80% of its filled states, over all its element's atoms, and its marks are the means around their 10% and 90% points. Its count includes its share of the bonds, so a formally empty shell has one too.", "Energies are from the valence-band top, and states are counted down to −12 eV, or −17 for Pb 6s. A shell may have gaps between its marks, so its centre is a mean and needn't be a level. Weight in a distant band can pull a mark far out, and the centre too.", "The shares of the highest filled and the lowest empty state are means over any states that are degenerate with them. Those within 0.3 eV can differ, since a flatter band nearby can outweigh that state.", "The rest of the states lies in shells that aren't named, such as most elements' outer s, or in no orbital, as between the atoms.", "These states are calculated without spin–orbit coupling, which would split Pb 6p.", "The remaining notes are on the crystal's structure and ground state.", "The gap in r²SCAN+rVV10 is typically 20 to 30% too narrow, by our tests."], "caution": "Some of these results are doubtful; see the notes after them.", "values": {"filled_shells": {"N 2p": {"electrons_per_atom": 1.9, "centre_eV": -7.99, "lower_mark_eV": -8.8, "upper_mark_eV": -6.4}, "H 1s": {"electrons_per_atom": 0.5, "centre_eV": -6.4, "lower_mark_eV": -9.8, "upper_mark_eV": -3.8}, "Pb 6s": {"electrons_per_atom": 1.9, "centre_eV": -5.6, "lower_mark_eV": -8.8, "upper_mark_eV": -1.5}, "Pb 6p": {"electrons_per_atom": 0.8, "centre_eV": -4.54, "lower_mark_eV": -8.2, "upper_mark_eV": -1.1}, "C 2p": {"electrons_per_atom": 2.7, "centre_eV": -4.97, "lower_mark_eV": -9.7, "upper_mark_eV": -0.9}, "O 2p": {"electrons_per_atom": 4.7, "centre_eV": -3.84, "lower_mark_eV": -8.1, "upper_mark_eV": -1.4}, "S 3p": {"electrons_per_atom": 1.4, "centre_eV": -7.24, "lower_mark_eV": -10.2, "upper_mark_eV": -4.8}}, "shares_within_0.3_eV_of_the_valence_band_top_percent": {"C 2p": 51, "O 2p": 38, "Pb 6s": 4, "Pb 6p": 4, "N 2p": 1, "the rest": 2}, "shares_within_0.3_eV_of_the_conduction_band_bottom_percent": {"O 2p": 43, "N 2p": 27, "C 2p": 26, "Pb 6p": 1, "the rest": 3}, "shares_of_the_highest_filled_state_percent": {"C 2p": 50, "O 2p": 38, "Pb 6s": 5, "Pb 6p": 4, "N 2p": 1, "the rest": 2}, "shares_of_the_lowest_empty_state_percent": {"O 2p": 42, "C 2p": 27, "N 2p": 26, "Pb 6p": 2, "the rest": 3}}, "structure": {"cell": {"a": 5.376, "b": 7.051, "c": 12.454, "alpha": 88.55, "beta": 85.86, "gamma": 74.4}, "sites": [["N", "2i", 0.0007, 0.2231, 0.4827], ["H", "2i", 0.0678, 0.8077, 0.7066], ["H", "2i", 0.1702, 0.0895, 0.2149], ["H", "2i", 0.3124, 0.0819, 0.6387], ["H", "2i", 0.3788, 0.4776, 0.438], ["H", "2i", 0.4214, 0.3421, 0.2554], ["Pb", "2i", 0.2027, 0.6914, 0.943], ["C", "2i", 0.0292, 0.7038, 0.41], ["C", "2i", 0.0879, 0.5568, 0.2006], ["C", "2i", 0.1194, 0.2784, 0.7662], ["C", "2i", 0.1527, 0.2069, 0.6626], ["C", "2i", 0.2406, 0.5451, 0.3801], ["C", "2i", 0.2662, 0.4713, 0.2779], ["O", "2i", 0.0184, 0.8586, 0.7798], ["O", "2i", 0.1128, 0.4876, 0.103], ["O", "2i", 0.1705, 0.1019, 0.9539], ["O", "2i", 0.1786, 0.7102, 0.5775], ["O", "2i", 0.2004, 0.0996, 0.4522], ["O", "2i", 0.4629, 0.3023, 0.8973], ["O", "2i", 0.5039, 0.9836, 0.8133], ["S", "2i", 0.3318, 0.1588, 0.8631]], "relaxed_in": "r²SCAN+rVV10", "starting_structure": "a measured one from the Crystallography Open Database"}, "ground_state": {"method": "r²SCAN+rVV10", "program": "our DFT code", "energy_above_hull_meV_per_atom": 331, "magnetic_order": "none"}, "notes_on_the_results": {"notes": ["What a shell has below the lowest energy that is counted, as in the 2s bands of N, O and F, is left out, so its count can be short. That limit may run through a band here, so the marks and centres of S 3p may depend on it.", "The remaining notes are on the crystal's structure and ground state.", "Its volume ends 5% smaller than in the measured structure from which it began. The calculation leaves out thermal and zero-point expansion."]}, "run_times": {"this_property": ["Our DFT code, r²SCAN+rVV10 single point with density of states (42 atoms, 60 k-points, 440-point k-mesh for the density of states): 97 s on 16 vCPUs (AMD EPYC)."]}}